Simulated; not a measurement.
{"formula": "CuF2", "space_group": "Pbca", "property": "Bader charges", "method": {"name": "r²SCAN+U (U = 3 eV on Cu), with Bader's analysis of the density", "program": "our DFT code", "known_error": "In our tests on over 100 crystals, our DFT code's and VASP's mean charges of an element differed by 0.01 e in the median, and by about 0.3 e at most, in perchlorates, where our DFT code's match a calculation with all the electrons."}, "notes": ["A Bader charge is not an oxidation state: in a salt it's usually smaller, and in an alloy it also counts how the atoms share the space.", "Our own script averages the atoms' charges, and gives any maximum of the density on a bond between two like atoms of a non-metal or metalloid to those atoms.", "The remaining notes are on the crystal's structure and ground state.", "In our tests on five chlorides and bromides, the gap in r²SCAN with a U was up to 1.5 eV too narrow. We have tested no fluoride, whose gap may be several eV too narrow.", "r²SCAN+U can choose the wrong magnetic order, or give one to a crystal that really has none.", "With a U, an order of the d orbitals can distort a crystal far more than it really does."], "values": {"mean_charges_e": {"Cu": 1.45, "F": -0.72}, "mean_basin_volumes_Å3": {"Cu": 9.3, "F": 11.6}}, "structure": {"cell": {"a": 4.697, "b": 5.061, "c": 5.469}, "sites": [["Cu", "4a", 0, 0, 0], ["F", "8c", 0.1734, 0.185, 0.3773]], "relaxed_in": "r²SCAN+U (U = 3 eV on Cu)", "starting_structure": "a calculated one from the Open Quantum Materials Database"}, "ground_state": {"method": "r²SCAN+U", "program": "our DFT code", "energy_above_hull_meV_per_atom": 15, "magnetic_order": "antiferromagnetic"}, "notes_on_the_results": {"notes": ["The remaining notes are on the crystal's structure and ground state.", "The crystal's relaxation began in space group Pa-3 with 12 atoms in the primitive cell, and didn't keep that symmetry.", "The crystal lies 15 meV per atom above another structure of this formula, a measured one (COD 1533167) in space group P2_1/c."]}, "run_times": {"this_property": ["Our DFT code, r²SCAN+U single point with Bader charges (12 atoms, 300 k-points, spin-polarised): 34 s on 16 vCPUs (Intel Xeon)."]}}